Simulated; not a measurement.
{"formula": "La5Si3", "space_group": "I4/mcm", "property": "relaxed structure and ground state", "method": {"name": "AM05", "program": "VASP 6.6.1", "in_general": "The crystal is relaxed with density functional theory in VASP, a plane-wave PAW code, using AM05, a GGA functional, with spin. DFT starts from a learned potential's guess (PET-MAD or PET-OMat) where that lies near the starting structure, and from the starting structure too where the guess goes far. A few collinear magnetic orders are tried wherever a moment survives, and the relaxation keeps the starting symmetry unless such an order lowers it. All this is at 0 K, for perfectly ordered crystals, without zero-point energy, spin–orbit coupling, a Hubbard U or long-range dispersion forces. VASP gives the energies, forces and stresses, and our own optimiser moves the atoms and the cell, with the stress corrected for the finite cutoff."}, "structure": {"cell": {"a": 7.92, "c": 13.578}, "sites": [["La", "4c", 0, 0, 0], ["La", "16l", 0.1797, 0.6797, 0.1484], ["Si", "4a", 0, 0, 0.25], ["Si", "8h", 0.3878, 0.8878, 0]], "relaxed_in": "AM05", "starting_structure": "a measured one from the Crystallography Open Database", "before_relaxation": {"space_group": "I4/mcm", "cell": {"a": 7.976, "c": 14.107}, "sites": [["La", "4c", 0, 0, 0], ["La", "16l", 0.1769, 0.6769, 0.1466], ["Si", "4a", 0, 0, 0.25], ["Si", "8h", 0.3865, 0.8865, 0]]}}, "values": {"volume_Å3_per_atom": 26.61, "density_g_per_cm3": 6.07, "formation_energy_eV_per_atom": -0.638, "band_gap_eV": 0.0, "magnetic_order": "none"}, "measured": ["Measured at an unlisted temperature: a = 7.976 Å and c = 14.107 Å (Gout et al., Journal of Alloys and Compounds 338, 153, 2002; COD 1531377). The relaxed volume is 5.1% smaller. In the measured cell, the relaxed fractional coordinates put every atom within 0.05 Å of its measured place."], "notes_on_the_results": {"notes": ["Relaxed La₅Si₃: space group I4/mcm, 16 atoms in the primitive cell, 26.61 Å³ per atom, 6.07 g/cm³", "Neighbours: La1 has 6 Si (4 at 3.20 and 2 at 3.39 Å) and 8 La at 3.54 Å. La2 has 5 Si (1 at 3.08, 2 at 3.11 and 2 at 3.22 Å) and 11 La (3 at 3.18 to 3.54 and 8 at 3.96 to 4.11 Å). Si1 has 10 La (8 at 3.22 and 2 at 3.39 Å). Si2 has 1 Si at 2.51 Å and 8 La (2 at 3.08, 4 at 3.11 and 2 at 3.20 Å).", "Formation energy: −0.638 eV per atom, from double hcp La (space group P6_3/mmc) and Si (space group Fd-3m).", "Magnetism: no moments. No lower state came from starting with parallel or opposed spins.", "Band gap (AM05): none, so it is a metal. The density of states at the Fermi level, averaged over about 0.1 eV, is 0.98 per eV per atom."]}, "run_times": {"this_calculation": ["VASP, AM05 single point, 10 runs: from 44 s (16 atoms, 16 k-points, spin-polarised, light settings) to 7.4 min (32 atoms, 32 k-points, spin-polarised, light settings) on 32 vCPUs, summing to 25 min.", "The learned potential PET-OMat, finite-difference Hessian to precondition DFT's relaxation (16 atoms): 8 s on 4 vCPUs (Intel Xeon).", "VASP, AM05 relaxation (16 atoms, 75 k-points, 4 steps): 3.4 min on 32 vCPUs (Intel Xeon).", "VASP, AM05 single point with band energies (16 atoms, 5×5×5 k-mesh, bands at 49 k-points): 4.5 min on 32 vCPUs (Intel Xeon).", "Together these used 18 vCPU-hours."]}}